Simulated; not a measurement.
{"formula": "KPbPu2Br8", "space_group": "P2/m", "property": "magnetic ground state among collinear orders", "method": {"name": "r²SCAN+rVV10", "program": "dft", "known_error": "On compounds of Ce, Yb and the actinides in our tests, it told rightly whether a magnet has a net moment or is an antiferromagnet in 29 of 41, and gave moments to 30 of 43 that have no magnetic order."}, "notes": ["The moments are spins alone, and a site's is that within a sphere whose radius is about 0.4 of its atom's shortest bond.", "The values with spin–orbit coupling rest on a further run, with no atom moved and the spins started along c. All the others leave it out. A small change in an actinide's spin doesn't show that the coupling matters little.", "The polarisation is averaged over about 0.1 eV.", "A partly filled 5f shell has several states in r²SCAN, and a calculation can end in one that is up to 0.1 eV per atom above the lowest, with another gap and another ranking of the magnetic orders. In our tests, r²SCAN's volumes for metals with moments on plutonium ran from 6% too small to 10% too large.", "The moments on plutonium are the spins alone, without the orbital moment, which opposes the spin and is usually as large or larger. The real moments on plutonium, and their order, may be quite different, and in many such metals they vanish. With five 5f electrons plutonium's real moment is about 1 μB at most, and with six it is zero, so a larger spin here doesn't mean a larger real moment.", "Without a U, r²SCAN+rVV10 can turn an insulating oxide or halide with moments into a metal.", "r²SCAN+rVV10 can give a metal moments that are too large, or that the real one lacks, and can choose the wrong order."], "caution": "Some of these results are doubtful; see the notes after them.", "structure": {"cell": {"a": 6.832, "b": 9.029, "c": 7.063, "beta": 91.07}, "sites": [["K", "1a", 0, 0, 0], ["Pb", "1b", 0, 0.5, 0], ["Pu", "2l", 0.5, 0.2496, 0.5], ["Br", "2m", 0.2602, 0, 0.6292], ["Br", "2n", 0.2531, 0.5, 0.6414], ["Br", "4o", 0.2652, 0.2628, 0.1525]], "relaxed_in": "r²SCAN+rVV10", "starting_structure": "a calculated one from the Alexandria database"}, "values": {"magnetic_order": "ferromagnetic", "kind_of_order_is_decided_in_this_method": false, "net_moment_μB_per_formula_unit": 11.0, "magnetisation_T": 0.29, "site_moments_μB": {"Pu": 5.19}, "spin_polarisation_at_fermi_level_percent": 100, "whole_band_gap_of_the_insulating_spin_eV": 3.97, "with_spin_orbit": {"sizes_of_spin_moments_μB": {"Pu": 5.02}, "net_spin_moment_μB_per_formula_unit": 10.7}, "without_it_on_the_same_k_points": {"sizes_of_spin_moments_μB": {"Pu": 5.19}, "net_spin_moment_μB_per_formula_unit": 11.0}, "list_of_orders": [{"order": "parallel spins", "energy_meV_per_magnetic_atom": 0}, {"order": "spins opposed in none of the Pu–Pu pairs at 4.51 Å, none at 4.52 Å, all at 6.83 Å and all at 7.06 Å", "energy_meV_per_magnetic_atom": 0.6}, {"order": "spins opposed in none of the Pu–Pu pairs at 4.51 Å, none at 4.52 Å, all at 6.83 Å and none at 7.06 Å", "energy_meV_per_magnetic_atom": 1.0}, {"order": "spins opposed in none of the Pu–Pu pairs at 4.51 Å, none at 4.52 Å, none at 6.83 Å and all at 7.06 Å", "energy_meV_per_magnetic_atom": 1.3}, {"order": "spins opposed in all of the Pu–Pu pairs at 4.51 Å, none at 4.52 Å, none at 6.83 Å and none at 7.06 Å", "energy_meV_per_magnetic_atom": 16.5}]}, "ground_state": {"method": "r²SCAN+rVV10", "program": "dft", "energy_above_hull_meV_per_atom": 89}, "notes_on_the_results": {"notes": ["By their coarse meshes of k-points, the list's energies can be several meV off.", "The magnetic order is undecided, since the lowest states are too close to rank with confidence. One of them has opposed spins and no net moment, and the values are for another.", "This is the lowest state found from 16 collinear starts. The list's distances and energies, per Pu, are from rougher runs with fewer k-points, on the structure relaxed from parallel spins. With the full k-points, and relaxed only where that promised a gain, the best other state lies 0.7 meV per Pu higher. The list leaves out further states, from +7.6 up.", "The ground state's Fermi level lies about 0.1 eV above a gap of about 0.4 eV, with 1 electron between them for every 12 atoms. It is a half-metal, with its gap in the minority spin. DFT can miss strong correlation in the 5f bands of plutonium, so the real states at the Fermi level may be quite different.", "Spin–orbit coupling takes the ground state's density of states at the Fermi level from 0.45 to 0.55 per eV per atom."]}}